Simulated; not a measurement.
{"step": "the N vacancy + H₂ → 2 H on its cations, in a cell of charge +1", "site": "a vacancy of N", "place": "6.2 Å into the GaN from interface 2, the N face, (000-1), of GaN under Al₂O₃", "stack": "Al₂O₃ on GaN(0001)", "series": ["the reactions of one N vacancy (at N64, a vacancy of N) in a stack of Al₂O₃ on GaN(0001), by the reagent", "the step the N vacancy + H₂ → 2 H on its cations, in a cell of charge +1, at the N vacancy of GaN in a stack of Al₂O₃ on GaN(0001), by its depth at interface 1, the Ga face, (0001), of GaN under Al₂O₃"], "model": "The clean cell has 285 atoms and is 11.5 × 11.5 Å in the plane. It repeats 13 Å of GaN and 11 Å of amorphous Al₂O₃, with no vacuum. The cell is a periodic stack of 13 Å of GaN(0001), at its own r²SCAN lattice in the plane, and 11 Å of amorphous Al₂O₃, of about 3.2 g/cm³. The channel's two faces have 14 Ga–O, 12 N–Al, 3 N–H and 1 Ga–H bonds. The film has just enough oxygen to close every shell. The learned potentials NEP89 and PET-MAD melted the film and cooled it over about 110 ps, with restraints that kept the faces' chosen bonds, the layers and a small dipole, and hindered its crystallising. It was chosen from several such quenches for a clean gap and a weak field in the channel, in r²SCAN. r²SCAN made and undid 24 defects in it, to let it settle, and relaxed its atoms and its period. A real interface has many local structures, and this is only one model. The disorder of so small a cell leaves a built-in field of about 0.9 V/nm in the film, in HSE06, which shifts its levels with depth. The Al₂O₃ has partly ordered, following the crystal, with its O in five planes, so it is no true glass, though its band edges are taken as the glass's.", "method": "Plane-wave PAW DFT in our DFT code, with waves that fade out about a cutoff of 510 eV and end at 561, the one k-point (¼, ¼, ¼) and 0.01 eV of Gaussian smearing. A model of springs sketched routes for this step, with its possible partners and the sides from which they meet. A learned potential followed those, and proposed 4 routes. The meta-GGA r²SCAN took a single point at each one's top, and relaxed the ends of each, with all atoms free in a fixed lattice. It ran a climbing-image nudged elastic band of five inner images on 3 of them, and the one with about the lowest top is given, with a preference for the named bonds and for low ends. The screened hybrid HSE06 then relaxed that route's ends and band again. The values in the double range-separated hybrid HISS are single points on HSE06's structures. A charge's periodic images are removed by this study's own solution of Komsa and Pasquarello's model for layered dielectrics. A band edge is the bulk's in the same functional, lined up by the potential in its layer. Every functional's start, top and end were solved with a search for lower electronic states. This is one step at one site of one model, and another mechanism can be lower. The energies have no vibrations, tunnelling or temperature.", "known_errors": "Against 10 measured activation energies of H₂'s reaction with dangling bonds and of the H's loss, with zero-point terms, HSE06 was 0.35 eV off on average (16% of their size). That missed our marks, but beat predicting no change between like cases. The others' mean misses were: HISS 0.36 eV (17%), r²SCAN 0.39 eV (18%). At the Si and Ge of a channel, its barriers counted from H₂ in the gas were on average 0.33 eV too low (21%), and its energies to free an H atom 0.48 eV too high (18%). Some of the measured barriers count from H₂ dissolved in the oxide, which could move that first error by 0.1 eV (6%) either way. Those are all in Si, SiGe, SiC or SiO₂, and no other material's, passivant's or step's energy was checked. In 162 cases drawn at random, a wider search from another seed found a top over 0.1 eV lower in r²SCAN for 11, by up to 1.05 eV (65% of its barrier). In 124 cases, VASP's r²SCAN barrier on the same structures differed by 0.01 eV on average (0.9%).", "conventions": "The reaction energy is the end's less the start's. Each is this route's own local minimum, with the reactants or the products side by side, and their lowest form can lie well under it. Atoms keep their numbers in the clean stack, but for added ones and the site's own H, which follow those, and z runs across the layers. Each near atom is given in one periodic image, so a bond may cross the cell's edge. An IAO charge is an atom's charge in our DFT code's intrinsic atomic orbitals. This thin cell's gap is wider than the bulk's, so it can hold a carrier on atoms that it would leave in a thick layer.", "bonds_in_HSE06": {"broken": ["H286–H287"], "formed": ["Ga49–H286", "Ga78–H287", "Ga79–H287", "Ga82–H286"]}, "barrier_eV": {"HSE06": 0.15, "HISS": 0.17, "r²SCAN": 0.09}, "reverse_barrier_eV": {"HSE06": 2.04, "HISS": 2.3, "r²SCAN": 2.04}, "reaction_energy_eV": {"HSE06": -1.89, "HISS": -2.13, "r²SCAN": -1.94}, "agreement_of_the_functionals": {"spread_of_the_barrier": "0.08 eV, or 53% of HSE06's barrier", "all_give_the_reaction_energy_one_sign": true}, "paths": {"HSE06": {"distance_along_it_angstrom": [0.0, 0.52, 1.03, 1.66, 2.29, 2.82, 3.44], "uncorrected_energy_eV": [0.0, 0.05, 0.15, -0.66, -1.44, -1.75, -1.89], "lengths_angstrom": {"Ga49–H286": [2.04, 1.86, 1.69, 1.57, 1.62, 1.68, 1.7], "Ga78–H286": [2.59, 2.52, 2.45, 2.44, 2.35, 2.5, 2.78], "Ga78–H287": [2.18, 2.17, 2.11, 2.05, 2.04, 1.81, 1.7], "Ga79–H287": [2.99, 2.66, 2.32, 1.87, 1.64, 1.67, 1.73], "Ga82–H286": [2.57, 2.5, 2.42, 2.39, 2.14, 1.82, 1.72], "H286–H287": [0.77, 0.8, 0.92, 1.48, 1.81, 1.85, 1.85]}}, "r²SCAN": {"distance_along_it_angstrom": [0.0, 0.49, 0.91, 1.54, 2.16, 2.69, 3.32], "uncorrected_energy_eV": [0.0, 0.04, 0.09, -0.6, -1.44, -1.79, -1.95], "lengths_angstrom": {"Ga49–H286": [2.01, 1.83, 1.69, 1.57, 1.61, 1.68, 1.7], "Ga78–H286": [2.57, 2.5, 2.46, 2.44, 2.36, 2.5, 2.78], "Ga78–H287": [2.17, 2.14, 2.1, 2.01, 1.98, 1.79, 1.69], "Ga79–H287": [2.93, 2.62, 2.34, 1.89, 1.65, 1.67, 1.72], "Ga82–H286": [2.55, 2.48, 2.42, 2.39, 2.13, 1.8, 1.71], "H286–H287": [0.77, 0.81, 0.9, 1.45, 1.8, 1.86, 1.85]}}}, "hydrogen's_vibrations_in_r²SCAN": {"moving_atoms_with_all_others_held": ["H286", "H287"], "harmonic_modes_per_cm": {"start": [513, 721, 824, 903, 1086, 3638], "top": ["406i", 675, 972, 1068, 1471, 2074], "end": [581, 742, 828, 1296, 1586, 1617]}, "zero_point_energy_to_add_eV": {"barrier": {"H": -0.088, "D": -0.063}, "reverse_barrier": {"H": -0.024, "D": -0.017}, "reaction_energy": {"H": -0.064, "D": -0.045}}}, "rates": {"about": "Estimates as (kT/h) exp(−barrier/kT), with any zero-point term above, and with no entropy or tunnelling. They are for atoms that already lie as at that end, so the supply of a reactant isn't in them. A barrier under 0.15 eV has none, nor has a path with no top between its ends, or an end that is held or that lies over a dip. The isotope ratio is from the harmonic partition functions of the modes above. An error of 0.1 eV is a factor of 18 at 125 °C, and of 6 at 400 °C.", "reverse at 125 °C": {"log10_per_second": {"HSE06": -12.6, "HISS": -15.9, "r²SCAN": -12.6}, "spread_in_decades": 3.3, "rate_over_that_with_D_for_every_moving_H": 1.4}, "reverse at 400 °C": {"log10_per_second": {"HSE06": -1.9, "HISS": -3.9, "r²SCAN": -1.9}, "spread_in_decades": 2.0, "rate_over_that_with_D_for_every_moving_H": 1.4}}, "electrons_in_HSE06": {"gap of GaN, eV": 3.21, "start": {"iao_charges": {"H286": 0.02, "H287": 0.04, "Ga82": 0.7, "Ga78": 0.7, "Ga79": 0.56, "Ga49": 0.86}, "localised orbitals over the valence edge of GaN": [{"eV": 0.27, "spin": "both", "filling": 1.0, "largest_shares": {"Ga79": 0.17, "H287": 0.11, "Ga78": 0.08, "Ga82": 0.08}}, {"eV": 3.42, "spin": "both", "filling": 0.0, "largest_shares": {"Ga78": 0.14, "Ga82": 0.1, "H287": 0.07, "Ga79": 0.05}}]}, "top": {"iao_charges": {"H286": -0.09, "H287": 0.06, "Ga82": 0.77, "Ga78": 0.74, "Ga79": 0.56, "Ga49": 0.83}, "localised orbitals over the valence edge of GaN": [{"eV": 0.67, "spin": "both", "filling": 1.0, "largest_shares": {"H287": 0.15, "H286": 0.14, "Ga79": 0.14, "Ga78": 0.06}}, {"eV": 3.35, "spin": "both", "filling": 0.0, "largest_shares": {"Ga78": 0.12, "H287": 0.12, "Ga82": 0.11, "N69": 0.05}}]}, "end": {"iao_charges": {"H286": -0.18, "H287": -0.18, "Ga82": 0.8, "Ga78": 0.8, "Ga79": 0.81, "Ga49": 0.81}, "localised orbitals over the valence edge of GaN": [{"eV": 3.64, "spin": "both", "filling": 0.0, "largest_shares": {"H286": 0.05, "H287": 0.04, "Ga79": 0.04, "Ga78": 0.04}}]}}, "ends_in_HSE06": {"start": [{"atom": "H286", "bonds_angstrom": {"H287": 0.769}}, {"atom": "H287", "bonds_angstrom": {"H286": 0.769}}, {"atom": "Ga82", "bonds_angstrom": {"N97": 1.906, "N69": 1.919, "N68": 1.953}, "bond_angles_degrees": [109.5, 111.5, 114.2]}, {"atom": "Ga78", "bonds_angstrom": {"N73": 1.918, "N93": 1.921, "N63": 1.954}, "bond_angles_degrees": [108.1, 112.8, 115.2]}, {"atom": "Ga79", "bonds_angstrom": {"N94": 1.962, "N74": 1.974, "N65": 1.978}, "bond_angles_degrees": [105.2, 107.5, 107.6]}, {"atom": "Ga49", "bonds_angstrom": {"N34": 1.878, "N37": 1.894, "N33": 1.897}, "bond_angles_degrees": [116.7, 117.2, 119.5]}], "end": [{"atom": "H286", "bonds_angstrom": {"Ga49": 1.705, "Ga82": 1.716}, "bond_angles_degrees": [147.7]}, {"atom": "H287", "bonds_angstrom": {"Ga78": 1.698, "Ga79": 1.728}, "bond_angles_degrees": [157.8]}, {"atom": "Ga82", "bonds_angstrom": {"H286": 1.716, "N69": 1.906, "N68": 1.908, "N97": 1.935}, "bond_angles_degrees": [96.3, 97.1, 111.5, 111.6, 117.0, 122.4]}, {"atom": "Ga78", "bonds_angstrom": {"H287": 1.698, "N73": 1.905, "N93": 1.926, "N63": 1.936}, "bond_angles_degrees": [93.4, 94.8, 110.8, 113.1, 117.1, 126.5]}, {"atom": "Ga79", "bonds_angstrom": {"H287": 1.728, "N74": 1.904, "N94": 1.909, "N65": 1.932}, "bond_angles_degrees": [92.7, 93.9, 112.1, 112.1, 117.1, 127.5]}, {"atom": "Ga49", "bonds_angstrom": {"H286": 1.705, "N37": 1.905, "N34": 1.917, "N33": 1.92}, "bond_angles_degrees": [88.2, 110.0, 111.1, 113.9, 115.8, 116.3]}]}, "near_atoms_in_HSE06_angstrom": {"start": {"H287": [0.47, -0.45, -0.33], "H286": [0.92, -0.89, -0.77], "Ga49": [-0.22, 0.24, -2.04], "Ga78": [-0.74, -1.61, 1.08], "Ga82": [1.58, 0.82, 1.03], "Ga79": [-1.46, 1.42, 0.98], "N63": [0.6, -2.81, 0.32], "N68": [2.84, -0.48, 0.31], "N33": [-0.71, -1.57, -2.35], "N37": [1.57, 0.79, -2.33], "N34": [-1.56, 1.54, -2.27], "N73": [-2.44, -2.06, 0.32], "N69": [1.97, 2.56, 0.3], "Ga48": [0.63, -2.84, -1.67], "Ga53": [2.88, -0.52, -1.67], "N97": [1.53, 0.77, 2.93], "Ga81": [2.4, -2.3, 0.92], "N74": [-3.27, 0.99, 0.32], "N65": [-1.1, 3.26, 0.33], "N93": [-0.69, -1.56, 3.0], "Ga109": [-0.23, 0.25, 3.6], "Ga54": [1.97, 2.57, -1.66], "N94": [-1.54, 1.5, 2.94], "Ga89": [-3.77, -0.78, 0.96], "N36": [2.39, -2.3, -2.3], "Ga113": [2.88, -0.52, 3.5], "Ga18": [-0.7, -1.6, -4.3], "Ga22": [1.62, 0.79, -4.28], "Ga19": [-1.59, 1.58, -4.24], "N4": [-0.22, 0.26, -4.76], "Ga114": [1.97, 2.58, 3.55], "Ga118": [-2.5, -2.07, 3.6], "Ga88": [-2.88, -3.87, 0.97], "Ga87": [3.76, 3.07, 0.95], "Ga119": [-3.31, 0.98, 3.58], "Ga90": [-4.6, 2.28, 0.96]}, "top, those over 0.1 Å from the start": {"H287": [0.0, 0.0, 0.0], "H286": [0.49, -0.44, -0.64]}, "end, those over 0.1 Å from the start": {"H287": [-0.99, 0.0, 0.92], "H286": [0.4, 0.46, -0.2], "Ga49": [-0.11, 0.28, -1.81], "Ga82": [1.69, 0.82, 0.88], "Ga79": [-1.73, 1.55, 1.08], "N33": [-0.65, -1.51, -2.26], "N97": [1.48, 0.75, 2.8], "N74": [-3.38, 0.99, 0.32]}}, "other_routes_in_r²SCAN": ["Its top lies 0.01 eV over the given one's.", "Its top lies 0.00 eV over the given one's."], "run_times": ["r²SCAN relaxation in our DFT code (285 atoms): 92 s on 16 vCPUs (AMD EPYC).", "r²SCAN single point with a search for lower states in our DFT code, 4 runs (285 to 286 atoms): 141 to 206 s each on 16 vCPUs (AMD EPYC).", "sketches of the reaction's routes from a model of springs: 3 s on 2 vCPUs (Intel Xeon).", "searches for saddles and their ends with a learned potential, and not DFT (286 atoms): 28 s on one shared H100.", "r²SCAN single point in our DFT code, 4 runs (286 atoms): 47 to 88 s each on 16 vCPUs (AMD EPYC, AMD EPYC 9755, Intel Xeon).", "r²SCAN relaxation of a reaction's end in our DFT code, 9 runs (286 atoms): 71 to 340 s each on 16 vCPUs (AMD EPYC, Intel Xeon).", "r²SCAN elastic band in our DFT code, 3 runs (286 atoms): 967 to 2,562 s each on 16 vCPUs (AMD EPYC 9755, Intel Xeon).", "HSE06 relaxation in our DFT code (285 atoms): 342 s on 16 vCPUs (AMD EPYC).", "HSE06 single point with a search for lower states in our DFT code (285 atoms): 611 s on 32 vCPUs (AMD EPYC).", "HSE06 relaxation of a reaction's end in our DFT code, 2 runs (286 atoms): 16 to 17 s each on one H100.", "HSE06 elastic band in our DFT code (286 atoms): 111 s on one H100.", "HSE06 single point with a search for lower states in our DFT code, 3 runs (286 atoms): 39 to 45 s each on one H100.", "HISS single point with a search for lower states in our DFT code, 3 runs (286 atoms): 54 to 73 s each on one H100.", "HISS single point with a search for lower states in our DFT code (285 atoms): 607 s on 32 vCPUs (AMD EPYC).", "r²SCAN displacements of hydrogen in our DFT code, 3 runs (286 atoms): 540 to 1,059 s each on 16 vCPUs (AMD EPYC, Intel Xeon)."]}